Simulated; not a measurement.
{"formula": "LaIr3", "space_group": "R-3m", "property": "surface energy and work function", "of": {"face": "(1 0 -1 1)", "termination": "half a plane of La, with Ir at 0.39 Å beneath it as cut"}, "method": {"name": "r²SCAN on a slab", "program": "dft", "known_error": "In our r²SCAN tests, work functions were 0.2 eV too low on average and up to 0.7 (37 faces of 16 crystals), and five elements' mean surface energies within 21% of measurement; compounds' are untested."}, "notes": ["The surface stress is rough: in our test on one face of a metal, it went from 0.8 to 1.9 N/m with the mesh and the thickness.", "The cut leaves half of one plane on each side, and a face that ends in a whole plane can have very different values.", "The slab is bare and stoichiometric. A learned potential (PET-OMat) chose its cut and starting positions, from which r²SCAN relaxed it. A reconstruction may have been missed, and no other thickness was tried.", "The values leave out spin–orbit coupling."], "structure": {"cell": {"a": 5.388, "c": 26.555}, "sites": [["La", "3a", 0, 0, 0], ["La", "6c", 0, 0, 0.1395], ["Ir", "3b", 0, 0, 0.5], ["Ir", "6c", 0, 0, 0.3313], ["Ir", "18h", 0.164, 0.836, 0.4133]], "relaxed_in": "r²SCAN", "starting_structure": "a calculated one from the Materials Project", "slab": {"atoms": 72, "thickness_A": 13.8, "surface_cell": {"a": 5.39, "b": 17.97, "gamma": 90.0}}}, "values": {"surface_energy_J_per_m2": 1.8, "work_function_eV": 2.99, "tensile_surface_stress_averaged_over_directions_N_per_m": 3.9, "outer_atoms_move_out_from_slab_middle_A": {"La": -0.3}}, "ground_state": {"method": "r²SCAN", "program": "dft", "energy_above_hull_meV_per_atom": 4, "magnetic_order": "none"}, "notes_on_the_results": {"notes": ["The cut breaks 35.1 La–Ir (3.11 to 3.43 Å), 14.5 Ir–Ir (2.60 to 3.11 Å) and 6.2 La–La (3.43 to 3.70 Å) bonds per nm², for the two new faces together.", "Another cut of this face gives 1.82 J/m², as the mean of its two sides."]}, "run_times": {"this_property": ["The learned potential PET-OMat, first guess at the structure, which DFT may not use (12 atoms): 8 s on 4 vCPUs (Intel Xeon).", "The learned potential PET-OMat, screening and relaxations of candidate slabs, 3 runs (at most 112 atoms): from 83 s (1 face) to 9.1 min (13 faces) on 16 vCPUs (AMD EPYC), summing to 12 min.", "r²SCAN relaxation in a fixed cell (24 atoms, 49 k-points, cell with vacuum, 5 steps): 4.3 min on 4 vCPUs (AMD EPYC 7R13).", "r²SCAN relaxation in a fixed cell, 3 runs (cell with vacuum): from 44 s (36 atoms, 28 k-points, 7 steps) to 7.2 min (72 atoms, 21 k-points, 6 steps) on 16 vCPUs (Intel Xeon), summing to 9.1 min.", "r²SCAN single point, 6 runs: from 2.6 min (12 atoms, 968 k-points) to 15 min (24 atoms, 528 k-points) on 4 vCPUs (Intel Xeon), summing to 32 min.", "r²SCAN single point, 2 runs: 1.9 min (24 atoms, 660 k-points) and 3.0 min (72 atoms, 44 k-points, cell with vacuum) on 16 vCPUs.", "r²SCAN relaxation in a fixed cell (36 atoms, 28 k-points, cell with vacuum, 6 steps): 1.7 min on 16 vCPUs (AMD EPYC).", "r²SCAN single point, 2 runs: 63 s (12 atoms, 990 k-points) and 2.2 min (36 atoms, 66 k-points, cell with vacuum) on 16 vCPUs (AMD EPYC).", "Together these used 11 vCPU-hours.", "These runs were for 5 cuts of its faces together."]}}